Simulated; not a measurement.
{"formula": "InAl2Sb3", "space_group": "Cc", "property": "refractive index and optical absorption", "method": {"name": "r²SCAN+rVV10 by independent particles, moved to HSE06's gap, without excitons, local fields, phonons or spin–orbit coupling", "program": "dft", "known_error": "In our tests on 54 crystals with direct gaps over 1.2 eV, it missed the refractive index measured below the gap by 3% on average, while Abbe numbers were about a quarter too high, and absorption near the edge was often only half the measured."}, "notes": ["If p, d or f levels of Sb form a band edge, spin–orbit coupling mixes them, which can brighten a weak or forbidden transition, though not one that parity forbids.", "The onsets share the error of HSE06's gap. In our tests on 150 semiconductors to which it gave 1 to 4 eV, HSE06 missed the measured gap by 0.3 eV on average, and was up to about 1 eV too narrow in ionic ones.", "The remaining notes are on the crystal's structure and ground state.", "The gap in r²SCAN+rVV10 is typically 20 to 30% too narrow, by our tests.", "With spin–orbit coupling a gap in r²SCAN+rVV10 is usually too narrow, so it needn't be nearer the real one than the gap without."], "caution": "Some of these results are doubtful; see the notes after them.", "structure": {"cell": {"a": 7.675, "b": 13.308, "c": 7.675, "beta": 109.31}, "sites": [["In", "4a", 0, 0.0856, 0], ["Al", "4a", 0.0003, 0.253, 0.5006], ["Al", "4a", 0.0006, 0.4171, 1.0001], ["Sb", "4a", 0.1111, 0.4177, 0.3686], ["Sb", "4a", 0.1311, 0.2583, 0.8701], ["Sb", "4a", 0.1344, 0.0909, 0.3869]], "relaxed_in": "r²SCAN+rVV10", "starting_structure": "a calculated one from the Alexandria database"}, "values": {"refractive_index_at_long_wavelengths": 3.29, "electronic_permittivity": 10.8, "refractive_index_at_589_nm": 4.06, "refractive_index_at_589_nm_by_polarisation": {"at 28° from c": 4.04, "along b": 4.05, "at 47° from a": 4.09}, "birefringence_at_long_wavelengths": 0.022, "birefringence_at_589_nm": 0.057, "abbe_number": null, "onset_of_direct_absorption_at_1_per_μm_eV": 1.77, "onset_above_band_gap_eV": 0.15, "onset_of_direct_absorption_at_10_per_μm_eV": 2.41, "direct_absorption_at_589_nm_per_μm": 3.3, "efficiency_of_an_ideal_solar_cell_0.5_μm_thick_by_direct_absorption_percent": 24.4}, "ground_state": {"method": "r²SCAN+rVV10", "program": "dft", "energy_above_hull_meV_per_atom": 1, "magnetic_order": "none"}, "notes_on_the_results": {"notes": ["Every transition is moved up by 0.29 eV, which makes the least direct gap 1.62 eV, as in HSE06. That is also its band gap.", "The transition across r²SCAN+rVV10's least direct gap, at Γ, is forbidden or nearly so: its Kane energy 2|p|²/m is under 0.01 eV. The first transition at that point whose mean Kane energy is 1 eV or more lies 0.09 eV higher.", "The polarisations' onsets lie close together: their spread, from where one reaches 1 per μm to where all do, is 0.01 eV.", "Up to 9 eV, the mean ε₂, smoothed, has a peak of 28 at 4.1 eV.", "Light of 589 nm lies above the direct gap, so the index there is the real part of a complex one, which we haven't tested and which can change fast with the wavelength. The mean index rises by 1.1388 from 656 to 486 nm, for an Abbe number of 2.7, which doesn't count, since the crystal absorbs at or near those wavelengths.", "Sunlight (AM1.5G) offers 24.8 mA/cm² above the band gap of 1.62 eV, of which a film 500 nm thick on a mirror, with no reflection at its front, absorbs 20.1. With only the radiative loss of a perfect absorber with that gap, a film's efficiency would be 24.4%.", "Spin–orbit coupling, which is left out, narrows the least direct gap by 0.23 eV, and may move the onsets by as much. The absorption at 589 nm could then be much stronger."]}, "run_times": {"this_property": ["HSE06 single point with band energies (12 atoms, 36 k-points, bands at 2 k-points): 33 s on 16 vCPUs (AMD EPYC).", "r²SCAN+rVV10 single point with independent-particle optics, 2 runs (12 atoms, 60 k-points): 51 s (1 k-point for the optics, 20 empty bands) and 13 min (65 empty bands) on 4 vCPUs (AMD EPYC).", "Together these used 64 vCPU-minutes."]}}